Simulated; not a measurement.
{"formula": "Ti2MnAg", "space_group": "P4/mmm", "property": "relaxed structure and formation energy", "method": {"name": "r²SCAN", "program": "dft", "known_error": "On alloys and other crystals with few anions or none in our tests, it missed measured formation enthalpies by 0.05 eV per atom and volumes by 1.5% on average. Its competing phases and elements may have used any of our builds. Put on one zero, their energies agreed within 0.13 meV per atom in nine of ten, but about one magnetic run in fifty ended in another state."}, "notes": ["A learned potential took the relaxation's first steps, and DFT finished it. No distortion of lower symmetry was looked for, except any that an order of spins or orbitals brings, so the crystal may be unstable against one.", "The hull is built from a list of measured and predicted phases of these elements, in the same method. Most of those were relaxed by a learned potential and then loosely by DFT, which in a few left the potential's cell as it was.", "In our tests the cohesive energies of 22 transition metals missed by 0.4 eV per atom on average, and a compound carries its elements' errors in proportion.", "The states at the Fermi level are averaged over about 0.1 eV.", "The formation energy is relative to ω-Ti (lower in r²SCAN than its usual form), antiferromagnetic δ-Mn (lower in r²SCAN than its usual form) and fcc Ag.", "Our list of phases has no other structure of this formula, so none was compared."], "values": {"formation_energy_eV_per_atom": -0.056, "energy_above_hull_meV_per_atom": 33, "cohesive_energy_eV_per_atom": 3.92, "band_gap_eV": 0.0, "states_at_fermi_level_per_eV_per_atom": 0.65, "unenhanced_sommerfeld_coefficient_mJ_per_K2_per_mol_of_atoms": 1.54, "density_g_per_cm3": 7.09, "volume_Å3_per_atom": 15.14, "magnetic_order": "none", "dimensions_of_bonding": 3, "is_polar": false, "nearest_neighbours_Å": {"Ti–Mn": 2.53, "Ti–Ag": 2.92}, "neighbours": {"Ti": "4 Mn at 2.53 Å, 5 Ti (1 at 2.85 and 4 at 2.95 Å) and 4 Ag at 2.92 Å", "Mn": "8 Ti at 2.53 Å and 4 Mn at 2.95 Å", "Ag": "8 Ti at 2.92 Å and 4 Ag at 2.95 Å [cuboctahedron]"}, "shortest_distances_of_other_pairs_Å": {"Mn–Ag": 3.47}, "lowest_mixture_of_other_formulas": [{"formula": "TiAg", "space_group": "P4/nmm", "share_of_atoms": 0.5, "formation_energy_eV_per_atom": -0.054, "structure_is_from": "the Materials Project"}, {"formula": "TiMn", "space_group": "Pm-3m", "share_of_atoms": 0.5, "formation_energy_eV_per_atom": -0.124, "structure_is_by_analogy": true}], "energy_above_that_mixture_meV_per_atom": 33}, "structure": {"cell": {"a": 2.954, "c": 6.943}, "sites": [["Ti", "2g", 0, 0, 0.2052], ["Mn", "1c", 0.5, 0.5, 0], ["Ag", "1d", 0.5, 0.5, 0.5]], "relaxed_in": "r²SCAN", "before_relaxation": {"source": "a calculated one from the Alexandria database", "space_group": "P4/mmm", "cell": {"a": 2.953, "c": 7.073}, "sites": [["Ti", "2g", 0, 0, 0.2037], ["Mn", "1c", 0.5, 0.5, 0], ["Ag", "1d", 0.5, 0.5, 0.5]]}}, "notes_on_the_results": {"notes": ["No lower state came from starting with parallel or opposed spins."]}, "run_times": {"relaxation_and_ground_state": ["The learned potential PET-OMat, first guess at the structure, which DFT may not use (4 atoms): 14 s on 4 vCPUs (AMD EPYC).", "r²SCAN single point, 14 runs: from 6 s (4 atoms, 726 k-points, light settings) to 36 s (8 atoms, 384 k-points, spin-polarised, light settings) on 4 vCPUs (AMD EPYC), summing to 3.5 min.", "r²SCAN single point, 2 runs (16 atoms, 192 k-points, spin-polarised, light settings): 16 to 23 s each on 16 vCPUs (AMD EPYC).", "r²SCAN relaxation, 3 runs (4 atoms): from 12 s (600 k-points, 5 steps) to 27 s (576 k-points, spin-polarised, 10 steps) on 4 vCPUs (AMD EPYC), summing to 63 s.", "r²SCAN relaxation, 3 runs: from 13 s (4 atoms, 3,388 k-points, 6 steps) to 30 s (8 atoms, 288 k-points, spin-polarised, 11 steps) on 16 vCPUs (AMD EPYC), summing to 68 s.", "r²SCAN single point, 4 runs (spin-polarised, light settings): from 25 s (4 atoms, 648 k-points) to 42 s (8 atoms, 384 k-points) on 4 vCPUs (AMD EPYC), summing to 2.1 min.", "r²SCAN single point (8 atoms, 400 k-points, spin-polarised, light settings): 3.1 min on 16 vCPUs (AMD EPYC).", "r²SCAN single point with band energies (4 atoms, 726 k-points, bands at 325 k-points): 8 s on 4 vCPUs (AMD EPYC).", "Together these used 1.8 vCPU-hours."]}}